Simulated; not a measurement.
{"formula": "TaW3", "space_group": "Fm-3m", "property": "phonon-limited electrical resistivity", "method": {"name": "Harmonic phonons and their coupling to the electrons by linear response in r²SCAN, without spin–orbit coupling, and then the Boltzmann equation, whose result our own script scales to the converged plasma energy", "program": "dft", "known_error": "In our tests it gave 0.35 to 1.6 times the measured resistivities of 37 compounds, and typically 0.85 times."}, "notes": ["The resistivity is the ordered model's. Scattering by disorder is left out, and can far outweigh the phonons', so the disordered alloy's may be many times higher.", "The mesh of phonons stands for a supercell 14 Å wide. The electrons' smearing of 0.4 eV, with which the phonons were calculated, can hide a weak charge-density wave.", "The wire is a square one along an edge of the cubic cell, whose walls scatter every electron diffusely. Wires in other directions may differ: in our two tests on cubic metals, they gave up to 7% more in NiAl, and about twice as much in ReO₃.", "Spin–orbit coupling is left out, which may matter with Ta and W.", "In our tests on 20 superconductors, λ in r²SCAN was typically 1.5 times the value inferred from experiment."], "caution": "Some of these results are doubtful; see the notes after them.", "values": {"resistivity_300K_microohm_cm": 4.6, "resistivity_rise_300K_percent_per_K": 0.37, "resistivity_77K_microohm_cm": 0.62, "resistivity_of_8nm_wire_along_best_of_three_axes_300K_microohm_cm": 19, "current_weighted_mean_free_path_300K_nm": 22, "drude_lifetime_300K_fs": 21, "electronic_thermal_conductivity_by_wiedemann_franz_300K_W_per_m_K": 160, "plasma_energy_eV": 7.1, "root_mean_square_fermi_speed_1e6_m_per_s": 0.9, "states_of_both_spins_at_fermi_level_per_eV_per_atom": 0.39, "electron_phonon_coupling_lambda": 0.2, "transport_electron_phonon_coupling": 0.21, "phonon_energy_below_which_half_of_the_transport_coupling_lies_meV": 20, "phonon_energy_below_which_half_of_the_resistivity_at_77K_lies_meV": 20}, "structure": {"cell": {"a": 6.39}, "sites": [["Ta", "4a", 0, 0, 0], ["W", "4b", 0.5, 0.5, 0.5], ["W", "8c", 0.25, 0.25, 0.25]], "relaxed_in": "r²SCAN", "starting_structure": "an ordered model of a disordered alloy, made by putting other elements into a structure from the Materials Project or the Crystallography Open Database and relaxing it with the learned potential PET-OMat"}, "ground_state": {"method": "r²SCAN", "program": "dft", "energy_above_hull_meV_per_atom": 6, "magnetic_order": "none"}, "notes_on_the_results": {"notes": ["In μΩ cm, the resistivity is 1207 times the transport coupling, λ_tr, over the square of the plasma energy in eV, times 0.95 for how fully 300 K excites the phonons, and times 0.95 for the rest: the current favours the states that scatter least, and the bands change within kT of the Fermi level. The rise with temperature and the value at 77 K are by Ziman's formula, which at 77 K lay 10 to 80% above the full Boltzmann equation in our tests.", "The mean free path isn't scaled to the converged plasma energy, and its convergence with the mesh for the Fermi surface wasn't checked. With an eighth of the points on the mesh for the Fermi surface, the resistivity comes out 7% lower, and the wire's differs by 3%. That is usually mostly the coarser mesh's own error, and no error bar. The full mesh's density of states is within 3% of the converged one. The phonons' own mesh wasn't refined. The phonons were calculated directly at none of the wavevectors that would double the primitive cell, so an instability there could be missed."]}, "run_times": {"this_property": ["r²SCAN single point (4 atoms, 5×5×5 k-mesh): 5 s on 4 vCPUs (AMD EPYC).", "r²SCAN relaxation, 2 runs (4 atoms): 4 s (8×8×8 k-mesh, 3 steps) and 10 s (15×15×15 k-mesh, 2 steps) on 4 vCPUs (AMD EPYC).", "r²SCAN DFPT electron–phonon coupling with its ground state, Boltzmann resistivity and Eliashberg equations (4 atoms, 9×9×9 k-mesh, 3×3×3 q-mesh, 22×22×22 fine k- and q-mesh): 9.5 min on 16 vCPUs (AMD EPYC).", "Together these used 2.6 vCPU-hours."]}}